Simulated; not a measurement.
{"formula": "LaYPd2", "space_group": "P2_1/m", "property": "relaxed structure and formation energy", "method": {"name": "r²SCAN", "program": "dft", "known_error": "On alloys and other crystals with few anions or none in our tests, it missed measured formation enthalpies by 0.05 eV per atom and volumes by 1.5% on average. Its competing phases and elements may have used any of our builds. Put on one zero, their energies agreed within 0.13 meV per atom in nine of ten, but about one magnetic run in fifty ended in another state."}, "notes": ["A learned potential took the relaxation's first steps, and DFT finished it. No distortion of lower symmetry was looked for, except any that an order of spins or orbitals brings, so the crystal may be unstable against one.", "The hull is built from a list of measured and predicted phases of these elements, in the same method. Most of those were relaxed by a learned potential and then loosely by DFT, which in a few left the potential's cell as it was.", "In our tests the cohesive energies of 22 transition metals missed by 0.4 eV per atom on average, and a compound carries its elements' errors in proportion.", "The states at the Fermi level are averaged over about 0.1 eV.", "A label such as Pd1 counts that element's sites, in the structure's order.", "The formation energy is relative to double hcp La, hcp Y (ferromagnetic in r²SCAN, unlike the real metal; the moments lower that metal by about 40 meV per Y atom) and fcc Pd (ferromagnetic in r²SCAN, unlike the real metal; the moments lower that metal by about 10 meV per Pd atom)."], "structure": {"cell": {"a": 5.657, "b": 4.646, "c": 7.719, "beta": 109.52}, "sites": [["La", "2e", 0.2269, 0.25, 0.4269], ["Y", "2e", 0.2279, 0.25, 0.9369], ["Pd", "2e", 0.6732, 0.25, 0.2746], ["Pd", "2e", 0.6731, 0.25, 0.8103]], "relaxed_in": "r²SCAN", "before_relaxation": {"source": "a guess, made by putting other elements into another crystal's structure, and relaxing or resizing it with learned potentials", "space_group": "P2_1/m", "cell": {"a": 5.687, "b": 4.613, "c": 7.734, "beta": 109.4}, "sites": [["La", "2e", 0.2291, 0.25, 0.4283], ["Y", "2e", 0.2318, 0.25, 0.9372], ["Pd", "2e", 0.6714, 0.25, 0.2813], ["Pd", "2e", 0.6728, 0.25, 0.8038]]}}, "values": {"formation_energy_eV_per_atom": -0.877, "energy_above_hull_meV_per_atom": 5, "cohesive_energy_eV_per_atom": 4.94, "band_gap_eV": 0.0, "states_at_fermi_level_per_eV_per_atom": 0.69, "unenhanced_sommerfeld_coefficient_mJ_per_K2_per_mol_of_atoms": 1.61, "density_g_per_cm3": 7.65, "volume_Å3_per_atom": 23.9, "magnetic_order": "none", "dimensions_of_bonding": 3, "is_polar": false, "nearest_neighbours_Å": {"La–Pd": 2.95, "Y–Pd": 2.96}, "neighbours": {"La": "7 Pd at 2.95 to 3.19 Å, 4 La (2 at 3.73 and 2 at 3.90 Å) and 4 Y (1 at 3.78, 2 at 3.88 and 1 at 3.93 Å)", "Y": "7 Pd (4 at 2.96, 1 at 2.99 and 2 at 3.00 Å), 2 Y at 3.72 Å and 4 La (1 at 3.78, 2 at 3.88 and 1 at 3.93 Å) [2 more Y at 3.83 Å]", "Pd1": "4 La (1 at 2.95, 1 at 3.12 and 2 at 3.19 Å), 3 Y (1 at 2.96 and 2 at 3.00 Å) and 2 Pd at 2.97 Å", "Pd2": "4 Y (3 at 2.96 and 1 at 2.99 Å), 2 Pd at 2.97 Å and 3 La (2 at 3.12 and 1 at 3.18 Å)"}, "lowest_mixture_of_other_formulas": [{"formula": "LaPd", "space_group": "Cmcm", "share_of_atoms": 0.5, "formation_energy_eV_per_atom": -0.844, "structure_is_from": "the Materials Project"}, {"formula": "YPd", "space_group": "Cmcm", "share_of_atoms": 0.5, "formation_energy_eV_per_atom": -0.921, "structure_is_from": "the Materials Project"}], "energy_above_that_mixture_meV_per_atom": 5}, "notes_on_the_results": {"notes": ["Another structure of this formula, one from OQMD in space group Amm2, lies 6 meV per atom above the crystal.", "The relaxed crystal is itself among the listed phases, one built by analogy with a form of LaThPd₂.", "No lower state came from starting with parallel or opposed spins."]}, "run_times": {"relaxation_and_ground_state": ["The learned potential PET-MAD, first guess at the structure, which DFT may not use (8 atoms): 17 s on 4 vCPUs (AMD EPYC).", "r²SCAN single point, 4 runs (8 atoms): from 14 s (200 k-points, light settings) to 17 s (54 k-points, spin-polarised) on 4 vCPUs (AMD EPYC), summing to 60 s.", "r²SCAN single point, 9 runs: from 8 s (8 atoms, 200 k-points, spin-polarised, light settings) to 36 s (16 atoms, 96 k-points, spin-polarised, light settings) on 16 vCPUs (AMD EPYC), summing to 2.5 min.", "r²SCAN relaxation (8 atoms, 210 k-points, 6 steps): 16 s on 16 vCPUs (AMD EPYC).", "r²SCAN single point with band energies (8 atoms, 240 k-points, bands at 348 k-points): 13 s on 16 vCPUs (AMD EPYC).", "Together these used 53 vCPU-minutes."]}}